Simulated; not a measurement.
{"property": "capture of carriers at a defect's level", "host": "rutile TiO₂", "formula": "TiO2", "space_group": "P4_2/mnm", "defect": "Os on a site of Ti", "symbol": "Os_Ti", "level": "(-1/-2)", "series": ["Capture at the levels of Os_Ti in rutile TiO₂", "Capture at the (-1/-2) level of Os_Ti in rutile TiO₂, alone and with a neighbouring defect", "Capture at the (-1/-2) level of defects on a site of Ti in rutile TiO₂", "Capture at the (-1/-2) level of Os on a cation's site, in several hosts"], "method": "Every value is calculated by DFT, and not measured, in our plane-wave PAW DFT code. Each is under its method's name: the screened hybrid HSE06; DD-r²SCAN, which is r²SCAN with a share of 1/ε∞ = 0.143 of unscreened exact exchange; the middle-range hybrid HISS; or plain r²SCAN, whose gap is too narrow. The cell has 144 sites, on r²SCAN's lattice, with one mean-value k-point and smooth cutoffs centred on 510 eV (HSE06 and HISS) and 540 eV (DD-r²SCAN and r²SCAN). Each charge's start came from a search of many sites, shapes and spins in r²SCAN and HSE06. HSE06 relaxed those starts. To find two states that a downhill path joins, one charge's structure is then given the other charge and relaxed. Each method relaxed both states at those spins, and followed each along the line through the minima, with closed shells kept unpolarised. Lower electronic states were searched for at both minima's structures, and not at the other points. The points take a looser SCF tolerance than the default, which moved a test's energy by under 0.2 meV. Where the carrier leaves its orbital on the defect, the difference of the two curves is extended as a straight line. Levels have Kumagai and Oba's correction (Phys. Rev. B 89, 195205), and count from that method's own band edges. The ions beyond the cell are added, as a second vibration that a point charge displaces, to the relaxation energies, Huang–Rhys factors, light, barriers and cross-sections. Cross-sections follow Alkauskas, Yan and Van de Walle (Phys. Rev. B 90, 075202), on each method's anharmonic curves. All take HSE06's electron–phonon coupling with the bands within 26 meV of the edge, uncorrected for the cell's charge, and a point charge's Sommerfeld factor at HSE06's harmonic mean mass. That analysis is by our own code. There is no spin–orbit coupling, dispersion term, vibrational entropy or narrowing of the gap by vibrations.", "lab_check": {"result": "This kind missed most of the marks that were set before it was compared with measurements. Only its levels passed. The figures are HSE06's, mostly for Si, Ge and GaN, and no gate oxide or silicon nitride was checked.", "levels": "Passed in HSE06 and DD-r²SCAN, and missed in the other two. 55 of 57 were found, and missed by 0.13 eV on average (10% of the gap), and by up to 0.67. DD-r²SCAN's missed by 0.13, HISS's by 0.18 and r²SCAN's by 0.28. Differences within a host missed by 0.14 eV, which is 90% of their mean size, though those over 0.2 eV had the right sign in 93% of pairs. The only three in oxides (Ga₂O₃ and ZnO) were all about 0.4 eV too shallow (34 to 71% of their depth). HSE06's gaps of GaN and AlN are 8% too narrow, and the other hybrids' 5 to 16% too wide. Oxides' gaps may be further off.", "relaxation_energies": "Missed. 20 were too large by 0.17 eV on average (53% of the measured mean), as an offset and not a factor, and the other hybrids' were larger still. In GaN about 0.07 eV of that comes from how the measured ones are defined. Changes within a host were good to 28%, and those over 0.1 eV had the right sign in 96% of pairs. Ten phonon energies were 37% too low, largely as they leave out the ions beyond the cell.", "light": "Missed. All 16 energies were too low, by 0.45 eV on average (17%; DD-r²SCAN's missed by 12% and HISS's by 11%) and by up to 1.3 in ZnO, though changes over 0.2 eV within a host all had the right sign. Ten widths in GaN were within 11% on average, but their order was unreliable.", "cross_sections": "Missed badly. 30 of 44 got a value. The 16 that release under three times their relaxation energy were off by a median factor of 10, and by up to 10⁵. The other 14 were off by a median factor of about 6,000, and by up to 10¹⁰ or more, nearly all too low, as were all 7 at attractive centres.", "barriers": "Missed. The cross-sections' own had a value for only 11, which missed by 0.02 eV on average, or as much as their size. Of the 16 classical barriers on the curves, 8 were under 0.1 eV, and the rest were 0.12 to 2.3 eV. So a high barrier or a small cross-section here doesn't show that the real capture is slow."}, "known_error": "A random sample, of 69 levels of 25 defects, was repeated in HSE06 in a cell about twice as large, at one k-point. In gaps over 2 eV the levels moved by 0.3% of the gap on average, the relaxation energies by 1.5% of their mean and the barriers by 5% of theirs. In narrower gaps those were 1.3%, 7% and 27%, the last mostly in a few cases. Cross-sections typically moved under twofold, but at worst by over 10⁵ (in Ge). By the later, fuller set of those repeats, about one in nine distances between the minima, and one in seven Huang–Rhys factors, moved by 10% or more. Searching 26 crossings in all coordinates changed their barriers by about 20% of their mean, and lowered 5 by over 0.1 eV. In a small cell, VASP's HSE06 repeated 172 sums of the two relaxation energies to 0.3% of their mean in the wider gaps, and to 0.5% in the narrower. In one more it ended in another electronic state, and was 55% higher. A barrier that rests on an extended curve is rough. Searching 47 defects again, with three times the random moves, found a state that was over 0.1 eV lower at 5 of their 154 stable charges (3%), all in oxides.", "definitions": "Q is the mass-weighted distance along the straight line from the higher charge's minimum (x = 0) to the lower's (x = 1). A charge's relaxation energy is its energy at the other's structure above its own minimum. Its phonon energy is from the cell's curvature along Q about that minimum, and its Huang–Rhys factor counts the phonons in its relaxation. A barrier on the curves is the least classical energy at which the two states meet, with the carrier at its band's edge. Tunnelling or a crossing off the line can make a real activation energy far lower, and a repulsive centre's field adds to it. Marcus's is (released − λ)²/4λ, for the mean relaxation energy λ, where the two are within twofold. A capture is inverted if it releases more than the final charge's relaxation energy. Light's energies are vertical ones, between the level and that band's edge. They're given where they lie in the gap and both charges keep the carrier on the defect, and don't show that it glows. A width is at half height, for a Gaussian. It takes one vibration along the line for all those in the cell, and so is narrower than they would give wherever soft and stiff ones both take part. A cross-section is for direct capture by many phonons alone, into one final structure, and is the coefficient over √(3kT/m), with the density-of-states mass. It leaves out capture through excited or hydrogen-like states, other vibrations, Auger capture and light, so a real one can be far larger. The carrier is taken to be in its band, though many oxides trap holes by themselves. A host's atom between the sites, with an empty site beside it, has sometimes just swung aside by about 1 Å, with its bonds whole. A small v is a vacancy.", "notes_with_values_in_HSE06_unless_they_name_another_method": ["This host has a very soft polar vibration, so its values depend more than most on the cell and the lattice.", "In this host HSE06 traps a hole with no defect, about 0.23 eV from its band's edge, and an electron about 0.21 eV from its own. So a defect binds one only by as much as its level is deeper than that.", "Some of these results are doubtful; see the notes after them."], "band_gap_eV": {"HSE06": 3.42, "DD-r²SCAN": 3.47, "HISS": 4.16, "r²SCAN": 2.22}, "level_above_valence_band_eV": {"HSE06": 3.04, "DD-r²SCAN": 3.07, "HISS": 3.87, "r²SCAN": 2.08}, "distance_between_the_minima_u½Å": {"HSE06": 3.23, "DD-r²SCAN": 2.69, "HISS": 2.25, "r²SCAN": 1.75}, "longest_move_of_an_atom_Å": {"HSE06": 0.16, "DD-r²SCAN": 0.12, "HISS": 0.13, "r²SCAN": 0.08}, "part_of_each_relaxation_energy_from_ions_beyond_the_cell_eV": 0.26, "states": [{"charge": -1, "net_spin_μB": 1, "structure_in_HSE06": "One Os lies on a 6-fold site of Ti, with 6 O at 2.00 to 2.06 Å.", "relaxation_energy_eV": {"HSE06": 0.5, "DD-r²SCAN": 0.47, "HISS": 0.65, "r²SCAN": 0.37}, "phonon_energy_meV": {"HSE06": 15, "DD-r²SCAN": 16, "HISS": 25, "r²SCAN": 20}, "Huang_Rhys_factor": {"HSE06": 19.0, "DD-r²SCAN": 16.0, "HISS": 18.0, "r²SCAN": 8.3}}, {"charge": -2, "net_spin_μB": 0, "structure_in_HSE06": "One Os lies on a 6-fold site of Ti, with 6 O at 2.02 to 2.07 Å and 1 Ti at 2.62 Å.", "relaxation_energy_eV": {"HSE06": 0.47, "DD-r²SCAN": 0.44, "HISS": 0.53, "r²SCAN": 0.39}, "phonon_energy_meV": {"HSE06": 16, "DD-r²SCAN": 17, "HISS": 25, "r²SCAN": 20}, "Huang_Rhys_factor": {"HSE06": 16.0, "DD-r²SCAN": 14.0, "HISS": 14.0, "r²SCAN": 9.2}}], "electron_capture": {"reaction": "Os_Ti(-1) + e⁻ → Os_Ti(-2)", "centre": "repulsive", "energy_released_eV": {"HSE06": 0.38, "DD-r²SCAN": 0.41, "HISS": 0.29, "r²SCAN": 0.14}, "barrier_on_the_curves_eV": {"HSE06": 0.01, "DD-r²SCAN": 0.0, "HISS": 0.03, "r²SCAN": 0.04}, "Marcus's_barrier_eV": {"HSE06": 0.01, "DD-r²SCAN": 0.0, "HISS": 0.04, "r²SCAN": 0.04}, "absorbed_light_that_frees_the_carrier_eV": {"HSE06": 0.88, "DD-r²SCAN": 0.88, "HISS": 0.93, "r²SCAN": 0.51}, "doubts_on_the_cross_section": "The coupling along the line is very weak, as it is where symmetry forbids it, so other vibrations, or a band just past the edge, may carry the capture.", "direct_multiphonon_cross_section_at_300_K_cm²": {"HSE06": 1.5e-17, "DD-r²SCAN": 1.2e-17, "HISS": 3e-18, "r²SCAN": 1.3e-18}, "its_range_among_the_hybrids_in_decades": 0.7, "in_HSE06": {"coupling_eV_per_u½Å": 0.0008, "coupling_taken_at": "Os_Ti(-2)", "Sommerfeld_factor_at_300_K": 0.88, "coefficient_at_300_K_cm³_per_s": 1.8e-10, "cross_section_cm²": {"150 K": 2.2e-17, "450 K": 1.1e-17}, "its_activation_energy_near_300_K_eV": -0.02}}, "hole_capture": {"reaction": "Os_Ti(-2) + h⁺ → Os_Ti(-1)", "centre": "attractive", "energy_released_eV": {"HSE06": 3.04, "DD-r²SCAN": 3.07, "HISS": 3.87, "r²SCAN": 2.08}, "barrier_on_the_curves_eV": {"HSE06": "over 2.5", "DD-r²SCAN": "over 2.5", "HISS": "over 2.5"}, "Marcus's_barrier_eV": {"HSE06": "over 2.5", "DD-r²SCAN": "over 2.5", "HISS": "over 2.5", "r²SCAN": 1.91}, "emitted_light_eV": {"HSE06": 2.54, "DD-r²SCAN": 2.6, "HISS": 3.22, "r²SCAN": 1.71}, "its_width_at_0_K_eV": {"HSE06": 0.39, "DD-r²SCAN": 0.39, "HISS": 0.44, "r²SCAN": 0.38}, "doubts_on_the_cross_section": "In HSE06 the capture releases over three times its relaxation energy, where one vibration gives far too little, and other routes usually take over. An attractive centre often captures much faster through its hydrogen-like states.", "direct_multiphonon_cross_section_at_300_K_cm²": {"HSE06": "under 1e-24", "DD-r²SCAN": "under 1e-24", "HISS": "under 1e-24", "r²SCAN": "under 1e-24"}, "in_HSE06": {"coupling_eV_per_u½Å": 0.0096, "coupling_taken_at": "Os_Ti(-2)", "Sommerfeld_factor_at_300_K": 1.6}}, "agreement_between_methods": {"the_level_lies": {"in the gap's upper half": "HSE06, DD-r²SCAN, HISS and r²SCAN"}, "the_lower_barrier_on_the_curves_is": {"the electron's": "HSE06, DD-r²SCAN, HISS and r²SCAN"}, "the_electron's_capture_is": {"not inverted": "HSE06, DD-r²SCAN, HISS and r²SCAN"}, "the_hole's_capture_is": {"inverted": "HSE06, DD-r²SCAN, HISS and r²SCAN"}, "range_of_λ_among_the_hybrids_as_percent_of_its_mean": 26}, "atoms_in_HSE06": {"orbital_that_takes_the_carrier": "By Löwdin's projections at x = 0.5 and one k-point, which can make like atoms differ, it has 64% on Os1 (mostly d), and 3% on the half of the atoms that is furthest from the defect.", "bonds_and_near_distances_that_change_most_Å_from_-1_to_-2": ["O7–Ti1 1.909 → 2.084", "Ti1–O10 2.067 → 1.897", "Ti2–O11 2.075 → 1.922", "Ti2–O9 1.902 → 2.043", "Ti3–O12 1.950 → 2.061", "Ti3–O8 2.020 → 1.909"], "columns": "atom | place at x = 0, in Å from the defect's middle | move to x = 1, in Å | moments at x = 0 and 1, in μB | Bader charges likewise", "nearest_atoms": ["Os1 | 0.00 0.00 0.00 | 0.00 0.00 0.10 | 0.78 0.00 | 1.83 1.60", "O1 | -1.42 -1.41 0.01 | -0.02 -0.02 0.03 | 0.04 0.00 | -1.18 -1.16", "O2 | 1.42 1.42 -0.01 | 0.02 0.02 0.00 | 0.04 0.00 | -1.18 -1.17", "O3 | -0.95 0.95 -1.51 | 0.02 -0.02 0.02 | 0.04 0.00 | -1.17 -1.18", "O4 | 0.95 -0.95 1.52 | 0.07 -0.07 0.01 | 0.04 0.00 | -1.17 -1.15", "O5 | 0.96 -0.97 -1.54 | -0.04 0.03 0.05 | 0.00 0.00 | -1.16 -1.18", "O6 | -0.96 0.96 1.54 | -0.05 0.05 -0.02 | 0.00 0.00 | -1.16 -1.15", "O7 | -0.89 0.90 -4.43 | 0.01 -0.01 0.01 | 0.00 0.00 | -1.23 -1.23", "Ti1 | -2.21 2.28 -4.44 | -0.11 0.12 0.00 | 0.00 0.00 | 2.45 2.44", "O8 | -5.49 5.49 -10.33 | 0.00 0.00 0.00 | 0.00 0.00 | -1.23 -1.24", "O9 | -5.49 5.49 -7.38 | 0.00 0.00 0.01 | 0.00 0.00 | -1.23 -1.23", "O10 | -3.70 3.71 -4.43 | 0.01 -0.01 0.01 | 0.00 0.00 | -1.22 -1.24", "Ti2 | -6.83 6.84 -7.36 | -0.10 0.10 -0.01 | 0.00 0.00 | 2.45 2.45", "Ti3 | -6.88 6.96 -10.34 | 0.07 -0.09 -0.02 | 0.00 0.00 | 2.45 2.44", "O11 | -8.30 8.30 -7.38 | 0.01 -0.01 -0.01 | 0.00 0.00 | -1.23 -1.24", "O12 | -8.29 8.30 -10.32 | 0.00 0.00 -0.01 | 0.00 0.00 | -1.24 -1.23"]}, "curves_in_HSE06": {"columns": "x | Q in u½Å | the cell's energy in eV above its own minimum, of Os_Ti(-1) | of Os_Ti(-2). Brackets mark a point that the curve leaves out, as one charge's electrons are changing their state there or before it, and a dash one that wasn't obtained.", "points": ["-1.80 | -5.81 | 2.653 | (3.398)", "-1.45 | -4.69 | 1.453 | 2.131", "-1.08 | -3.49 | 0.654 | 1.238", "-0.74 | -2.40 | 0.254 | 0.738", "0.00 | 0.00 | 0.000 | 0.217", "0.25 | 0.81 | 0.017 | 0.130", "0.50 | 1.61 | 0.062 | 0.064", "0.75 | 2.42 | 0.135 | 0.018", "1.00 | 3.23 | 0.245 | 0.000", "1.72 | 5.54 | 0.932 | 0.265", "2.02 | 6.53 | 1.517 | 0.644", "2.39 | 7.73 | 2.587 | 1.451", "2.74 | 8.84 | 4.046 | 2.655"]}, "host_crystal": {"primitive_cell_Å": ["0.0000 0.0000 2.9532", "4.5962 0.0000 0.0000", "0.0000 4.5962 0.0000"], "supercell_matrix": [[3, 0, 2], [-3, 2, 0], [-3, 0, 2]], "nearest_image_Å": 12.8, "means_over_directions_in_r²SCAN": {"optical_permittivity": 7.0, "static_permittivity": 562.0, "mean_longitudinal_optical_phonon_meV": 95}, "masses_of_one_band_and_valley_in_HSE06": {"electron": {"density_of_states": 0.89, "harmonic_mean": 0.84}, "hole": {"density_of_states": 2.6, "harmonic_mean": 2.6}}}, "notes_on_the_results": {"notes_with_values_in_HSE06_unless_they_name_another_method": ["In the search for starts Os_Ti(-2) had another spin within 0.1 eV, so its spin is undecided.", "At the other charge's structure Os_Ti(-2) has a lower electronic state than the one whose values are given: by 0.07 eV in HISS (net spin 2 μB)."]}, "run_times": ["HSE06 relaxation and search for lower electronic states in our DFT code, 3 runs (144 atoms): 43 to 80 s each on one H100.", "HSE06 in our DFT code: both charges' relaxations, the points of both curves, and the searches for lower electronic states (144 atoms): 250 s on one H100.", "HSE06 relaxation of the perfect supercell, and band edges in the primitive cell, in our DFT code (144 atoms): 18 s on one H200.", "HSE06 electron–phonon couplings with the band edges in our DFT code (144 atoms): 51 s on one H100.", "DD-r²SCAN in our DFT code: both charges' relaxations, the points of both curves, and the searches for lower electronic states (144 atoms): 387 s on one H100.", "DD-r²SCAN relaxation of the perfect supercell, and band edges in the primitive cell, in our DFT code (144 atoms): 30 s on one H200.", "HISS in our DFT code: both charges' relaxations, the points of both curves, and the searches for lower electronic states (144 atoms): 445 s on one H100.", "HISS relaxation of the perfect supercell, and band edges in the primitive cell, in our DFT code (144 atoms): 29 s on one H100.", "r²SCAN in our DFT code: both charges' relaxations, the points of both curves, and the searches for lower electronic states (144 atoms): 1,569 s on 32 vCPUs (AMD EPYC 9755).", "r²SCAN relaxation of the perfect supercell, and band edges in the primitive cell, in our DFT code (144 atoms): 14 s on 32 vCPUs (AMD EPYC)."]}